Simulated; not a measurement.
{"formula": "TiS2", "space_group": "P-3m1", "property": "relaxed structure and ground state", "method": {"name": "optB86b-vdW", "program": "VASP 6.6.1", "in_general": "The crystal is relaxed with density functional theory in VASP, a plane-wave PAW code, using optB86b-vdW, a nonlocal van der Waals functional, with spin. DFT starts from a learned potential's guess (PET-MAD or PET-OMat) where that lies near the starting structure, and from the starting structure too where the guess goes far. A few collinear magnetic orders are tried wherever a moment survives, and the relaxation keeps the starting symmetry unless such an order lowers it. All this is at 0 K, for perfectly ordered crystals, without zero-point energy, spin–orbit coupling or a Hubbard U. VASP gives the energies, forces and stresses, and our own optimiser moves the atoms and the cell, with the stress corrected for the finite cutoff."}, "structure": {"cell": {"a": 3.388, "c": 5.682}, "sites": [["Ti", "1a", 0, 0, 0], ["S", "2d", "1/3", "2/3", 0.2506]], "relaxed_in": "optB86b-vdW", "starting_structure": "a measured one from the Crystallography Open Database", "before_relaxation": {"space_group": "P-3m1", "cell": {"a": 3.412, "c": 5.695}, "sites": [["Ti", "1a", 0, 0, 0], ["S", "2d", "1/3", "2/3", 0.25]]}}, "values": {"volume_Å3_per_atom": 18.83, "density_g_per_cm3": 3.29, "formation_energy_eV_per_atom": -1.399, "band_gap_eV": 0.0, "magnetic_order": "none"}, "measured": ["Measured at an unlisted temperature: a = 3.412 Å and c = 5.695 Å (Ehrlich, Zeitschrift für anorganische und allgemeine Chemie 260, 1, 1949; COD 1537865). The relaxed volume is 1.6% smaller. In the measured cell, the relaxed fractional coordinates put every atom within 0.01 Å of its measured place."], "notes_on_the_results": {"notes": ["Relaxed TiS₂: space group P-3m1, 3 atoms in the primitive cell, 18.83 Å³ per atom, 3.29 g/cm³", "Neighbours: Ti has 6 S at 2.42 Å [TiS₆ octahedron]. S has 3 Ti at 2.42 Å. The shortest Ti–Ti distance is 3.39 Å.", "The strongest bonds, judged by their lengths, form layers, and the shortest contact between those is S–S at 3.44 Å.", "Formation energy: −1.399 eV per atom, from ω-Ti (space group P6/mmm; optB86b-vdW puts this form 11 meV per atom lower than hcp Ti) and orthorhombic S₈ (space group Fddd).", "Magnetism: no moments. No lower state came from starting with parallel spins.", "Band gap (optB86b-vdW): none, as the valence and conduction bands overlap, by at least 0.20 eV. The density of states at the Fermi level, averaged over about 0.1 eV, is 0.13 per eV per atom."]}, "run_times": {"this_calculation": ["VASP, optB86b-vdW single point, 3 runs (3 atoms, light settings): from 21 s (450 k-points) to 28 s (450 k-points, spin-polarised) on 16 vCPUs (AMD EPYC), summing to 76 s.", "The learned potential PET-OMat, finite-difference Hessian to precondition DFT's relaxation, 3 runs (3 atoms): 7 to 8 s each on 4 vCPUs (Intel Xeon), summing to 22 s.", "VASP, optB86b-vdW relaxation, 3 runs (3 atoms): from 64 s (450 k-points, 3 steps) to 2.5 min (2,304 k-points, 4 steps) on 16 vCPUs (AMD EPYC), summing to 5.2 min.", "VASP, optB86b-vdW single point with band energies (3 atoms, 972 k-points, bands at 1,061 k-points): 85 s on 16 vCPUs (AMD EPYC).", "Together these used 2.1 vCPU-hours."]}}